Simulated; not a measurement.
{"formula": "BiPO4", "space_group": "P3_121", "property": "refractive index and optical absorption", "method": {"name": "r²SCAN with spin–orbit coupling, by independent particles, with the shift that would give HSE06's gap without the coupling, and without excitons, local fields or phonons", "program": "dft", "known_error": "In our tests it missed 15 measured gaps of compounds of Tl, Pb or Bi by 0.4 eV on average, mostly too low, and eight refractive indices were 4% too high."}, "notes": ["Each transition is smeared by 0.1 eV, which limits how well an onset is placed.", "The remaining notes are on the crystal's structure and ground state.", "A real form can lie above another if it is made at high pressure or temperature. DFT can also misrank two forms, as r²SCAN puts rutile above anatase, and hcp Co above bcc.", "With spin–orbit coupling a gap in r²SCAN is usually too narrow, so it needn't be nearer the real one than the gap without."], "caution": "The crystal's structure or ground state is in some doubt; see the notes after the results.", "structure": {"cell": {"a": 7.004, "c": 6.473}, "sites": [["Bi", "3a", 0.4847, 0, "1/3"], ["P", "3b", 0.4388, 0, "5/6"], ["O", "6c", 0.1231, 0.6237, 0.3268], ["O", "6c", 0.158, 0.3931, 0.0382]], "relaxed_in": "r²SCAN", "starting_structure": "a calculated one from the Materials Project"}, "values": {"refractive_index_at_long_wavelengths": 1.86, "electronic_permittivity": 3.46, "refractive_index_at_589_nm": 1.9, "refractive_index_at_589_nm_by_polarisation": {"across c": 1.88, "along c": 1.94}, "birefringence_at_long_wavelengths": 0.058, "birefringence_at_589_nm": 0.062, "abbe_number": 30, "onset_of_direct_absorption_at_1_per_μm_eV": 5.04, "onset_above_band_gap_eV": 0.1, "onset_of_direct_absorption_at_10_per_μm_eV": 5.13, "direct_absorption_at_589_nm_per_μm": 0, "efficiency_of_an_ideal_solar_cell_0.5_μm_thick_by_direct_absorption_percent": 0.0}, "ground_state": {"method": "r²SCAN", "program": "dft", "energy_above_hull_meV_per_atom": 10, "magnetic_order": "none"}, "notes_on_the_results": {"notes": ["Every transition is moved up by 0.89 eV, which without the coupling would make the least direct gap 5.90 eV, as in HSE06. The coupling narrows r²SCAN's least direct gap by 0.86 eV, to 4.14 eV, which the shift makes 5.04 eV. It narrows r²SCAN's band gap by 0.84 eV, and the same change turns the 5.78 eV in HSE06 into 4.94 eV.", "Up to 12 eV, the mean ε₂, smoothed, has peaks of 3.9 at 5.6 eV, 3.6 at 7.5 eV and 3.9 at 8.6 eV.", "Without the coupling, by the same functional and shift, absorption would reach 1 per μm at 5.90 eV, which is 0.12 eV above its band gap of 5.78 eV; the index at 589 nm would be 1.86; the Abbe number would be 37.8; a film's efficiency would be 0.0%.", "The remaining notes are on the crystal's structure and ground state.", "The crystal lies 10 meV per atom above another structure of this formula, one from the Materials Project in space group P2_1/c.", "Without spin–orbit coupling, a wide gap in r²SCAN of an oxide of Bi is typically within about 10% of the measured edge of absorption."]}, "run_times": {"this_property": ["r²SCAN single point (18 atoms, 48 k-points): 12 s on 4 vCPUs (AMD EPYC).", "HSE06 single point with band energies (18 atoms, 3×3×3 k-mesh, bands at 5 k-points): 40 s on 16 vCPUs (AMD EPYC).", "r²SCAN+SOC single point with band energies (18 atoms, 48 k-points, with a search for the band edges over many further k-points): 24 s on 16 vCPUs (AMD EPYC).", "r²SCAN+SOC single point with independent-particle optics (18 atoms, 4×4×4 k-mesh, 16×16×16 k-mesh for the optics, 116 empty bands): 22 min on 32 vCPUs (AMD EPYC).", "r²SCAN single point with independent-particle optics (18 atoms, 4×4×4 k-mesh, 16×16×16 k-mesh for the optics, 58 empty bands): 4.4 min on 16 vCPUs (AMD EPYC).", "r²SCAN single point with independent-particle optics (18 atoms, 80 k-points, 58 empty bands): 8.2 min on 4 vCPUs (AMD EPYC).", "Together these used 14 vCPU-hours."]}}